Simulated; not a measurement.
{"film": "Ir", "face": "Ir(111)", "precursor": "Ir(acac)3", "co_reactants": ["CH3CH2OH"], "abbreviations": {"Hacac": "acetylacetone (enol), C5H8O2", "acac": "acetylacetonate, C5H7O2"}, "about": "A calculated cycle of thermal atomic layer deposition (ALD), in growth on one face of the film itself, so it says nothing of nucleation on another material. Its values are calculated, and use a measurement only where they say so. The precursor and the process may never have been tried, and volatility wasn't calculated. * marks an adsorbed species, (g) a gas and (s) a solid. Formulas show which atoms are joined, and no multiple bonds.", "caveat": "In rev-vdW-DF2's tests of this slab with Cl, CO and an adatom, a finer k-mesh than the energies' moved an energy of adsorption by up to 0.02 eV (1.0%), a wider cell (where the site was the same) by 0.05 eV (2.3%), and more held layers by 0.06 eV (2.9%), where the percentages are of those energies' mean size.", "series": ["Thermal ALD on Ir(111) with CH3CH2OH, in which the metal's precursor changes", "Thermal ALD on Ir(111) from Ir(acac)3, in which the co-reactant changes", "Thermal ALD from Ir(acac)3 and CH3CH2OH, in which the film or its face changes"], "conditions": "Ir(acac)3 at 10 Pa for 2 s, then CH3CH2OH at 100 Pa for 10 s, each followed by 5 s in vacuum.", "method": {"slab": "The slab was cut from the crystal at rev-vdW-DF2's lattice (a = 3.859 Å), and is 11.1 Å thick, with its lowest 67% of atoms held.", "dft": "Plane-wave PAW DFT in our DFT code. Each adsorbed fragment and each step was calculated alone on a slab about 11 to 14 Å wide. Learned potentials proposed poses and paths, and rev-vdW-DF2 gave the structures and the adsorbates' harmonic vibrations. r²SCAN+rVV10, optB88-vdW and RPBE are single points on those. optB88-vdW is close kin to rev-vdW-DF2, so their agreement shows little. RPBE has no dispersion, and can leave a molecule unbound on those structures, which acts as a false barrier to its landing, so its kinetics means little for bulky precursors.", "network": "The steps were listed by rule: the loss of each ligand, the scissions of small fragments, chosen transfers of H and of ligands, and the ways to volatile products. A step outside that list may be faster. A metal complex or silane that any of our cycles doses is taken only in the pose in which it lands, even where a step makes it on the face. Some have a form that is lower by 0.2 to about 2 eV, so such a step can be far too slow. A larger ligand breaks down only by the one or two routes that a rough search with the learned potential PET-MAD found easiest, and takes H in one order. That choice matters: for one Ru precursor, adding other cycles' carbon fragments cut the growth 7 to 600 times, and the precursor's own deposition thousands of times.", "rates": "Harmonic transition-state theory, on the adsorbates' own modes less a saddle's lowest, with those under 50 cm⁻¹ raised to that, and ideal gases with their full entropy. There's no tunnelling, and equivalent paths count once. Diffusion and a molecule's landing in its adsorbed state are assumed to have no barrier. An atom joins or leaves a solid, with no barrier, as a bare adatom. On a flat face a lone one usually lies well above the solid, so the last ligand may leave more easily at a real step or island. A metal atom can also do so with one of the face's O, as at a kink, and in a further run with one halogen. Either can give etching, which may or may not be real. Where DFT's layers of a compound film's own elements, or of Al or Zn, gather into islands, atoms also pass straight between those and the solids, which can speed etching as well as growth, though a step's values are a lone adatom's. Other atoms first have to leave theirs.", "simulation": "Our own mean-field rate equations, with 15 sites a nm² and nothing fitted to measurements, ran from the clean face for up to 100 cycles. Residues can go on building up for thousands, so even a growth that isn't marked as still changing may later fall, or stop. By-products never return, one with a metal, Si or B but no C or H leaves no faster than its vapour pressure in that functional allows (where it isn't also a reactant, and the calculated solids and 100 Pa of O2 can make it up; RPBE's is often many powers of ten above the others', and can give false etching), and the face keeps its structure. In a cycle, residues stay on top and block the face, and a solid that their chemical potentials favour is only noted. The precursor was also run by itself, on the steps that all its cycles on this face share, and once more with its metal's carbides, nitrides, oxides and phosphides free to grow and one atomic layer of the film within reach. Any carbon of its own can also become graphite, with no barrier, in a third such run, and in no other. In those three its own O, and its N except on a nitride, are crowded as its other fragments are. No other solid has a surface of its own, so the model can miss the growth of an oxide that ends a real window. The cycles ended sooner only where they repeated exactly, or were very slow to integrate. Any others are marked as still changing if their deposit varied by over 5% plus 0.005 atoms a nm² in the last 30, unless they swing. A swing's mean can depend on the time steps. Bare foreign adatoms that are under 1e-20 a site name no solid, unless the face also holds islands of them, or bare carbon chains.", "crowding": "A fragment's binding weakens as in DFT's layers of it, or of one with the same two or more atoms other than H, and steeply beyond the densest, which a small cell can make too sharp for a large ligand. Any other, and NH3, is raised by the layer's spreading pressure times its van der Waals footprint, and if it's volatile by at most its binding. Any attraction in DFT's layers is left out, unless single atoms gather into islands. A gas with a calculated vapour pressure counts as volatile above 1e-4 Pa, a sharp switch that can itself start or stop the growth. Only this cycle's own layers lend their curves, so another cycle on this face may crowd the same fragment differently. A molecule that may lie on top of the layer takes almost no room, so one that evaporates slowly can pile up past a layer. A metal complex's saddle is raised as its reactants are, and any other by the mean of its two sides. There are no hydrogen bonds between unlike species, so NH3 and H2O are hindered too much. In 5678 of our rev-vdW-DF2 calculations of a fragment or a saddle in a layer of another, made after this rule was chosen, the mean rise was 0.52 eV, and 0.80 eV by this rule, whose mean error was 0.50 eV (77% of the rises' mean size). 40% of those layers were of O, CO, Cl or F, and 75% on pure metals. A full layer can jam, since a step's products need their whole size in it, which can give a false lack of growth. Growth can be very sensitive to those sizes: making one residue 7% smaller cut one cycle's a hundredfold, and giving fragments that differ only in H their own sizes, in place of one, moved some onsets by over 200 K, in several functionals alike. The model also assumes that H crowds only H, that bare metal atoms crowd only each other, that a co-reactant's own O, N, halogen, Si, B, Al or Zn species crowd only each other (but for O beside a halide or oxide precursor), and that all the rest crowd each other. In DFT's layers those groups do crowd each other. The assumption stands in for a real layer's defects and for reactions on top of it, so the groups' amounts can add up to more than a real face holds. One further run has a single group. Where a layer was calculated in two cells, and its lone fragment binds more strongly in the wider one than in the narrower, that gain is left out, as is any smaller repulsion."}, "checks_against_measurements": ["This model missed our pass mark against published processes (70% of each outcome right, and temperatures within 50 K, better than guessing their median and 75% in order). So did an earlier version, whose cases guided its changes. It ran at its own doses, on flat faces, and is fitted to no case, but wasn't built blind to any. Growth counted, self-limited or not, at any temperature that the paper tried, unless one foreign solid stayed favoured. The figures are rev-vdW-DF2's. Its new cases are too few for a pass. Of 6 processes that grew the metal, it grew it in 3, but all of those are just old cases with one more dose. In 6 that grew an oxide or a nitride, it grew no metal, but nothing else either. For 7 precursors, its temperatures of decomposition were a mean 219 K from the published ones (42% of the absolute temperature; +162 K with its sign), or 120 K (23%; +40 K) if their carbon can become graphite, against 85 K for guessing their median. Many of the published ones are only upper bounds, and one is disputed. On the old cases, which are no test of the changes, it grew the metal in 19 of the 24 that did (RPBE in 4, and rev-vdW-DF2 in 2 if every adsorbate crowds every other), and wrongly in 3 of the 11 that didn't. It was off by 78 K (16%; +58 K) in 18 lowest reported temperatures of growth, against 47 K for guessing, and by 267 K (50%; +255 K) in 8 of decomposition, or 126 K (24%; +37 K) with graphite, against 86 K. Temperatures outside 50 to 650 °C count as those ends, and without graphite 9 of the 15 precursors didn't decompose below 650 °C. Most of the processes that grew the metal burn the ligands of Ru, Rh or Ir, and none confirms the model's growth from a chloride, or of a silicide or an aluminide.", "Against the tabulated enthalpies of 26 whole reactions of 12 precursors (halides, carbonyls and RuO₄), for each molecule of precursor, the mean absolute error was 1.57 eV (47% of the mean size) in rev-vdW-DF2, 1.59 (47%) in r²SCAN+rVV10, 1.94 (57%) in optB88-vdW and 1.76 (52%) in RPBE. Every one was too far uphill in every method, so the methods' spread doesn't show this error. VASP repeated three of them in all but RPBE, and was a further 0.05 to 0.36 eV uphill (2% to 13% of the error). In rev-vdW-DF2, 93 differences between them of over 0.3 eV (5.1 on average) were 15% off, and 95% had the right sign. So rev-vdW-DF2 missed our pass mark (0.5 eV and 15%). For 3 that burn two precursors' ligands, the mean absolute error was 5.53 eV (8.9% of the mean size) in rev-vdW-DF2, 4.46 (7.1%) in r²SCAN+rVV10, 5.67 (9.1%) in optB88-vdW and 4.88 (7.8%) in RPBE. So rev-vdW-DF2 missed our pass mark (the same).", "Against 15 barriers of small molecules on Ru, Rh, Ir and NiAl, derived from measurements (three are those of functionals that match molecular beams, one of them RPBE), the mean absolute error was 0.41 eV (46% of the mean size) in rev-vdW-DF2, 0.50 (55%) in r²SCAN+rVV10, 0.35 (39%) in optB88-vdW and 0.16 (18%) in RPBE. On average rev-vdW-DF2 put the 7 from the gas 0.56 eV (77%) too low, the 5 splittings on the surface 0.29 eV (31%) too low and the 3 recombinations 0.28 eV (22%) too high. In rev-vdW-DF2, 29 differences between them of over 0.2 eV (0.87 on average) were 58% off, and 86% had the right sign. So rev-vdW-DF2 missed our pass mark (0.2 eV and 25%, with differences under 50% off and 85% right in sign). RPBE met it. Trends between faces are barely tested. No measured case had a halogen, a precursor or a large ligand, or was on Mo or a silicide.", "Against 9 binding energies of H, O and small molecules on Ru, Rh and Ir, derived from measurements, the mean absolute error was 0.33 eV (29% of the mean size) in rev-vdW-DF2, 0.49 (43%) in r²SCAN+rVV10, 0.33 (29%) in optB88-vdW and 0.29 (25%) in RPBE. In rev-vdW-DF2, all of them were too strong. RPBE's error is mostly that of NH₃ and two alkanes, which it binds too weakly or not at all. In rev-vdW-DF2, 7 differences between them of over 0.2 eV (0.61 on average) were 25% off, and 100% had the right sign. So rev-vdW-DF2 missed our pass mark (0.2 eV and 25%, with differences under 50% off and 85% right in sign). Trends between faces are barely tested. No measured case had a halogen, a precursor or a large ligand, or was on Mo or a compound."], "this_network": {"fragments": 60, "steps": {"with a saddle": 90, "with an estimated top": 3}, "layers": 11}, "how_steps_are_given": "Each functional's list is the reaction energy and the barrier (electronic, in eV), and log10 of the rate constant per second at 200, 300 and 400 °C. All are for the bare face, and count from reactants that lie apart, so crowding changes them. A rate is the constant times each reactant's coverage, and a landing's is for one site at its dose's pressure. The bonds and the prefactor are rev-vdW-DF2's, and the prefactor goes with the electronic barrier at 300 °C. The lists of fastest steps rank only scissions, chosen transfers and desorption, and not additions or most other reverse steps, which may be faster.", "cycle": {"simulation": "rev-vdW-DF2's at 400 °C", "outcome": "no growth of Ir, with solid C favoured", "route": "A closed route for one unit of film, which doesn't run at any useful rate. It's pieced together from the commonest steps in any of that simulation's cycles, with a preference for taking up a co-reactant and for ordinary by-products.", "net": {"reaction": "Ir(acac)3(g) + 9/2 CH3CH2OH(g) → Ir(s) + 21/2 CH3CHO(g) + 3/2 C2H4(g)", "electronic energy, and free energy at 200, 300 and 400 °C with each gas at 1 bar, in eV": {"rev-vdW-DF2": [5.51, -1.09, -2.27, -3.43], "r²SCAN+rVV10": [6.46, -0.14, -1.32, -2.49], "optB88-vdW": [5.5, -1.1, -2.27, -3.44], "RPBE": [3.13, -3.47, -4.65, -5.82]}, "agreement": "The functionals agree on the sign at 300 °C, where they differ by up to 3.33 eV, or 127% of its mean size.", "by_other_methods": {"about": "Enthalpy at 298 K, partly from measurement. The gases and the solid's free atoms are in each method, in Gaussians, with rev-vdW-DF2's vibrations. The atoms condense by their elements' measured enthalpies of sublimation (CRC Handbook, 2000), and a compound forms from its elements in rev-vdW-DF2. It has no spin–orbit coupling, whose lowering of a heavy atom would put deposition further downhill. No rate or simulation uses it. Against the tabulated enthalpies of 12 reductions of gaseous halides and oxides by H₂, the mean absolute error was 0.46 eV (20% of the mean size) in ωB97M-V, 0.55 (23%) in ωB97M(2) and 0.35 (15%) in CCSD(T). So ωB97M-V missed our pass mark (0.5 eV and 15%). On the 26 reactions by which the slabs' methods were checked, the mean absolute error was 0.72 eV (21% of the mean size) in ωB97M-V, 0.85 (25%) in ωB97M(2) and 0.32 (9.4%) in CCSD(T). On the 3 that burn ligands, the mean absolute error was 1.68 eV (2.7% of the mean size) in ωB97M-V, 1.68 (2.7%) in ωB97M(2) and 0.32 (2.1%) in CCSD(T) (on the 1 that gave a value). No scored case had Rh or Ir.", "enthalpy_at_25_°C_eV": {"ωB97M-V": 4.79, "ωB97M(2)": 5.36}}}, "doses": [{"dose": "Ir(acac)3", "sum": "Ir(acac)3(g) + 3 CH* → Ir(s) + 6 CH3CHO(g) + 6 C*", "steps": [{"step": "Ir(acac)3(g) → Ir(acac)3*", "rev-vdW-DF2": [-2.22, 0.0, 3.6, 3.5, 3.5], "r²SCAN+rVV10": [-3.06, 0.0, 3.6, 3.5, 3.5], "optB88-vdW": [-2.22, 0.0, 3.6, 3.5, 3.5], "RPBE": [1.53, 1.53, -22.2, -19.4, -17.3]}, {"step": "Ir(acac)3* → Ir(CH3C(O)CC(CH3)O)(acac)2* + H*", "rev-vdW-DF2": [-0.91, 0.5, 9.5, 10.2, 10.7], "r²SCAN+rVV10": [-1.14, 0.5, 9.6, 10.3, 10.8], "optB88-vdW": [-0.9, 0.57, 8.8, 9.6, 10.2], "RPBE": [0.07, 0.55, 9.0, 9.8, 10.4], "bonds_at_the_saddle": "C–H 1.54 Å", "log10_prefactor": 14.6}, {"step": "Ir(CH3C(O)CC(CH3)O)(acac)2* → Ir(acac)2* + CH3C(O)CC(CH3)O*", "rev-vdW-DF2": [-0.49, 0.66, 6.4, 7.6, 8.5], "r²SCAN+rVV10": [-0.49, 0.75, 5.4, 6.8, 7.8], "optB88-vdW": [-0.45, 0.67, 6.3, 7.6, 8.4], "RPBE": [-1.0, 0.49, 8.2, 9.1, 9.8], "bonds_at_the_saddle": "Ir–O 3.27 Å", "log10_prefactor": 13.4}, {"step": "Ir(acac)2* → Ir(CH3C(O)CC(CH3)O)(acac)* + H*", "rev-vdW-DF2": [-0.8, 0.57, 8.1, 8.8, 9.3], "r²SCAN+rVV10": [-0.83, 0.56, 8.3, 8.9, 9.4], "optB88-vdW": [-0.54, 0.87, 5.0, 6.2, 7.1], "RPBE": [-0.56, 1.08, 2.8, 4.4, 5.5], "bonds_at_the_saddle": "C–H 1.50 Å", "log10_prefactor": 13.9}, {"step": "Ir(CH3C(O)CC(CH3)O)(acac)* → Ir(acac)* + CH3C(O)CC(CH3)O*", "rev-vdW-DF2": [0.24, 0.96, 4.0, 5.8, 7.1], "r²SCAN+rVV10": [0.2, 0.96, 4.0, 5.8, 7.1], "optB88-vdW": [0.21, 0.89, 4.7, 6.5, 7.6], "RPBE": [-0.28, 0.7, 6.8, 8.2, 9.1], "bonds_at_the_saddle": "Ir–O 2.69 Å", "log10_prefactor": 14.3}, {"step": "Ir(acac)* → Ir(CH3C(O)CC(CH3)O)* + H*", "rev-vdW-DF2": [-0.18, 0.9, 5.1, 6.5, 7.6], "r²SCAN+rVV10": [-0.25, 0.91, 4.9, 6.4, 7.5], "optB88-vdW": [-0.1, 0.95, 4.4, 6.0, 7.2], "RPBE": [0.08, 1.09, 3.0, 4.9, 6.1], "bonds_at_the_saddle": "C–H 1.50 Å", "log10_prefactor": 14.4}, {"step": "Ir(CH3C(O)CC(CH3)O)* → Ir* + CH3C(O)CC(CH3)O*", "rev-vdW-DF2": [0.32, 0.93, 3.7, 5.5, 6.7], "r²SCAN+rVV10": [0.33, 0.97, 3.3, 5.1, 6.4], "optB88-vdW": [0.27, 0.83, 4.8, 6.3, 7.4], "RPBE": [0.18, 0.78, 5.3, 6.7, 7.8], "bonds_at_the_saddle": "Ir–O 2.68 Å", "log10_prefactor": 13.6}, {"step": "CH3C(O)CC(CH3)O* → CH3C(C)O* + CH3CO*", "times": "3", "rev-vdW-DF2": [-0.19, 0.73, 5.0, 6.3, 7.1], "r²SCAN+rVV10": [-0.17, 0.74, 4.9, 6.2, 7.1], "optB88-vdW": [-0.17, 0.83, 4.0, 5.4, 6.4], "RPBE": [-0.48, 0.88, 3.5, 5.0, 6.0], "bonds_at_the_saddle": "C–C 1.90 Å", "log10_prefactor": 12.7}, {"step": "CH3C(C)O* → CH3CO* + C*", "times": "3", "rev-vdW-DF2": [-0.16, 0.63, 5.1, 6.3, 7.0], "r²SCAN+rVV10": [-0.36, 0.52, 6.3, 7.2, 7.8], "optB88-vdW": [-0.11, 0.71, 4.3, 5.6, 6.5], "RPBE": [0.12, 0.95, 1.7, 3.4, 4.6], "bonds_at_the_saddle": "C–C 1.96 Å", "log10_prefactor": 11.8}, {"step": "CH* → C* + H*", "times": "3", "rev-vdW-DF2": [0.47, 1.1, 2.6, 4.5, 5.8], "r²SCAN+rVV10": [0.37, 1.05, 3.2, 4.9, 6.2], "optB88-vdW": [0.5, 1.17, 1.9, 3.9, 5.3], "RPBE": [0.54, 1.17, 1.9, 3.9, 5.3], "bonds_at_the_saddle": "C–H 1.53 Å", "log10_prefactor": 14.2}, {"step": "CH3CO* + H* → CH3CHO*", "times": "6", "rev-vdW-DF2": [0.84, 0.98, 0.6, 2.5, 3.8], "r²SCAN+rVV10": [0.93, 1.11, -0.8, 1.3, 2.8], "optB88-vdW": [0.82, 0.97, 0.7, 2.6, 3.9], "RPBE": [0.96, 1.01, 0.2, 2.2, 3.6], "bonds_at_the_saddle": "C–H 1.16 Å", "log10_prefactor": 11.1}, {"step": "CH3CHO* → CH3CHO(g)", "times": "6", "rev-vdW-DF2": [0.92, 0.92, 9.1, 10.7, 11.7], "r²SCAN+rVV10": [1.19, 1.19, 6.3, 8.3, 9.7], "optB88-vdW": [0.9, 0.9, 9.3, 10.8, 11.9], "RPBE": [-0.11, 0.0, 13.0, 13.1, 13.1], "log10_prefactor": 18.8}, {"step": "Ir* → Ir(s)", "reaction_energy_eV": {"rev-vdW-DF2": -1.83, "r²SCAN+rVV10": -1.93, "optB88-vdW": -1.73, "RPBE": -1.72}}]}, {"dose": "CH3CH2OH", "sum": "9/2 CH3CH2OH(g) + 6 C* → 9/2 CH3CHO(g) + 3/2 C2H4(g) + 3 CH*", "steps": [{"step": "CH3CH2OH(g) → CH3CH2OH*", "times": "9/2", "rev-vdW-DF2": [-0.79, 0.0, 5.1, 5.0, 5.0], "r²SCAN+rVV10": [-1.0, 0.0, 5.1, 5.0, 5.0], "optB88-vdW": [-0.83, 0.0, 5.1, 5.0, 5.0], "RPBE": [0.04, 0.04, 0.5, 0.8, 1.0]}, {"step": "CH3CH2OH* → CH3CHOH* + H*", "times": "9/2", "rev-vdW-DF2": [-0.24, 0.66, 7.6, 8.6, 9.4], "r²SCAN+rVV10": [-0.35, 0.7, 7.2, 8.3, 9.1], "optB88-vdW": [-0.18, 0.75, 6.7, 7.9, 8.7], "RPBE": [0.0, 0.69, 7.4, 8.5, 9.2], "bonds_at_the_saddle": "C–H 1.60 Å", "log10_prefactor": 14.5}, {"step": "CH3CHOH* → CH3CHO* + H*", "times": "9/2", "rev-vdW-DF2": [-0.01, 0.68, 7.4, 8.4, 9.1], "r²SCAN+rVV10": [-0.05, 0.77, 6.4, 7.5, 8.3], "optB88-vdW": [0.0, 0.71, 7.1, 8.1, 8.8], "RPBE": [0.1, 0.75, 6.7, 7.8, 8.6], "bonds_at_the_saddle": "O–H 1.43 Å", "log10_prefactor": 14.3}, {"step": "CH3CHO* → CH3CHO(g)", "times": "9/2", "values": "as above"}, {"step": "C* + H* → CH*", "times": "6", "rev-vdW-DF2": [-0.47, 0.63, 6.5, 7.6, 8.4], "r²SCAN+rVV10": [-0.37, 0.68, 6.0, 7.2, 8.1], "optB88-vdW": [-0.5, 0.66, 6.2, 7.3, 8.2], "RPBE": [-0.54, 0.62, 6.6, 7.7, 8.5], "bonds_at_the_saddle": "C–H 1.53 Å", "log10_prefactor": 13.2}, {"step": "2 CH* → C2H2*", "times": "3/2", "rev-vdW-DF2": [0.63, 1.26, -0.6, 1.8, 3.5], "r²SCAN+rVV10": [0.71, 1.31, -1.2, 1.3, 3.0], "optB88-vdW": [0.56, 1.23, -0.3, 2.0, 3.6], "RPBE": [0.58, 1.23, -0.3, 2.0, 3.6], "bonds_at_the_saddle": "C–C 2.33 Å", "log10_prefactor": 12.9}, {"step": "C2H2* + H* → CH2CH*", "times": "3/2", "rev-vdW-DF2": [0.35, 0.67, 5.7, 6.9, 7.8], "r²SCAN+rVV10": [0.48, 0.69, 5.4, 6.7, 7.6], "optB88-vdW": [0.29, 0.71, 5.3, 6.6, 7.5], "RPBE": [0.29, 0.67, 5.7, 6.9, 7.8], "bonds_at_the_saddle": "C–H 1.37 Å", "log10_prefactor": 12.8}, {"step": "CH2CH* + H* → C2H4*", "times": "3/2", "rev-vdW-DF2": [0.17, 0.45, 8.0, 8.8, 9.4], "r²SCAN+rVV10": [0.25, 0.45, 8.0, 8.8, 9.4], "optB88-vdW": [0.08, 0.48, 7.6, 8.5, 9.2], "RPBE": [0.06, 0.45, 8.0, 8.8, 9.4], "bonds_at_the_saddle": "C–H 1.48 Å", "log10_prefactor": 12.7}, {"step": "C2H4* → C2H4(g)", "times": "3/2", "rev-vdW-DF2": [1.39, 1.39, 2.7, 5.1, 6.8], "r²SCAN+rVV10": [1.6, 1.6, 0.4, 3.2, 5.2], "optB88-vdW": [1.35, 1.35, 3.1, 5.5, 7.1], "RPBE": [0.61, 0.61, 11.0, 12.0, 12.7], "log10_prefactor": 17.3}]}]}, "competing_reactions": {"fastest_steps_of_each_reactant_and_ligand": {"Ir(acac)3*": [{"step": "Ir(acac)3* → Ir(CH3C(O)CC(CH3)O)(acac)2* + H*", "values": "as above"}, {"step": "Ir(acac)3* → Ir(acac)3(g)", "rev-vdW-DF2": [2.22, 2.22, -1.2, 3.0, 5.9], "r²SCAN+rVV10": [3.06, 3.06, -10.1, -4.4, -0.3], "optB88-vdW": [2.22, 2.22, -1.2, 3.0, 5.9], "RPBE": [-1.53, 0.0, 13.0, 13.1, 13.1], "log10_prefactor": 22.5}, {"step": "Ir(acac)3* + H* → Ir(acac)2* + Hacac*", "note": "Its top isn't a converged saddle, but is held where a learned potential's was.", "rev-vdW-DF2": [-0.9, -0.5, 2.1, 3.9], "r²SCAN+rVV10": [-1.02, -0.5, 2.0, 3.8], "optB88-vdW": [-0.87, 1.56, -1.8, 1.0, 2.9], "RPBE": [-0.32, 2.11, -7.6, -3.8, -1.2], "log10_prefactor": 14.7}], "CH3CH2OH*": [{"step": "acac* + CH3CH2OH* → Hacac* + CH3CH2O*", "note": "Its top is the highest of several saddles.", "rev-vdW-DF2": [0.21, 0.21, 10.3, 10.8, 11.1], "r²SCAN+rVV10": [0.14, 0.14, 11.0, 11.4, 11.6], "optB88-vdW": [0.23, 0.23, 10.1, 10.6, 11.0], "RPBE": [0.44, 0.44, 7.8, 8.7, 9.4], "bonds_at_the_saddle": "O–H 1.17 Å, O–H 1.23 Å", "log10_prefactor": 12.6}, {"step": "CH3CH2OH* → CH3CH2OH(g)", "rev-vdW-DF2": [0.79, 0.79, 8.8, 10.1, 11.0], "r²SCAN+rVV10": [1.0, 1.0, 6.5, 8.3, 9.4], "optB88-vdW": [0.83, 0.83, 8.4, 9.8, 10.7], "RPBE": [-0.04, 0.0, 13.0, 13.1, 13.1], "log10_prefactor": 17.0}, {"step": "CH3CH2OH* → CH3CHOH* + H*", "values": "as above"}], "acac*": [{"step": "acac* + CH3CH2OH* → Hacac* + CH3CH2O*", "values": "as above"}, {"step": "acac* → CH3C(O)CC(CH3)O* + H*", "rev-vdW-DF2": [-0.39, 0.5, 9.4, 10.2, 10.7], "r²SCAN+rVV10": [-0.48, 0.52, 9.2, 10.0, 10.5], "optB88-vdW": [-0.36, 0.51, 9.2, 10.0, 10.6], "RPBE": [-0.46, 0.32, 11.2, 11.7, 12.0], "bonds_at_the_saddle": "C–H 1.48 Å", "log10_prefactor": 14.5}, {"step": "acac* → CH3C(CH)O* + CH3CO*", "rev-vdW-DF2": [-0.71, 0.39, 9.1, 9.8, 10.3], "r²SCAN+rVV10": [-0.8, 0.41, 9.0, 9.7, 10.2], "optB88-vdW": [-0.7, 0.37, 9.3, 10.0, 10.4], "RPBE": [-0.94, 0.36, 9.5, 10.1, 10.6], "bonds_at_the_saddle": "C–C 2.10 Å", "log10_prefactor": 13.2}]}, "the_precursor_alone": {"about": "One dose and purge of the precursor on the clean face at 400 °C, in rev-vdW-DF2's simulation.", "gases_given_off_less_taken_up_per_nm2": {"H2(g)": 4.9, "CO(g)": 2.9, "Ir(acac)3(g)": -0.48}, "left_on_each_nm2": {"C*": 4.0, "CH*": 0.16}, "one_of_its_routes": "Ir(acac)3(g) → Ir(s) + 6 CO(g) + 21/2 H2(g) + 9 C*", "steps": [{"step": "Ir(acac)3(g) → Ir(acac)3*", "values": "as above"}, {"step": "Ir(acac)3* → Ir(CH3C(O)CC(CH3)O)(acac)2* + H*", "values": "as above"}, {"step": "Ir(CH3C(O)CC(CH3)O)(acac)2* → Ir(acac)2* + CH3C(O)CC(CH3)O*", "values": "as above"}, {"step": "Ir(acac)2* → Ir(CH3C(O)CC(CH3)O)(acac)* + H*", "values": "as above"}, {"step": "Ir(CH3C(O)CC(CH3)O)(acac)* → Ir(acac)* + CH3C(O)CC(CH3)O*", "values": "as above"}, {"step": "Ir(acac)* → Ir(CH3C(O)CC(CH3)O)* + H*", "values": "as above"}, {"step": "Ir(CH3C(O)CC(CH3)O)* → Ir* + CH3C(O)CC(CH3)O*", "values": "as above"}, {"step": "CH3C(O)CC(CH3)O* → CH3C(C)O* + CH3CO*", "times": "3", "values": "as above"}, {"step": "CH3C(C)O* → CH3CO* + C*", "times": "3", "values": "as above"}, {"step": "CH3CO* → CH2CO* + H*", "times": "6", "rev-vdW-DF2": [0.23, 0.95, 3.2, 4.7, 5.8], "r²SCAN+rVV10": [0.11, 0.88, 3.9, 5.4, 6.4], "optB88-vdW": [0.33, 1.08, 1.8, 3.5, 4.8], "RPBE": [0.49, 1.19, 0.6, 2.6, 4.0], "bonds_at_the_saddle": "C–H 1.48 Å", "log10_prefactor": 13.1}, {"step": "CH2CO* → CHCO* + H*", "times": "6", "rev-vdW-DF2": [-0.23, 0.38, 10.8, 11.3, 11.7], "r²SCAN+rVV10": [-0.17, 0.45, 10.1, 10.7, 11.2], "optB88-vdW": [-0.22, 0.42, 10.3, 10.9, 11.4], "RPBE": [-0.35, 0.26, 12.1, 12.4, 12.6], "bonds_at_the_saddle": "C–H 1.43 Å", "log10_prefactor": 14.7}, {"step": "CHCO* → CO* + CH*", "times": "6", "rev-vdW-DF2": [-1.31, 0.41, 9.4, 10.1, 10.6], "r²SCAN+rVV10": [-1.49, 0.37, 9.9, 10.5, 10.9], "optB88-vdW": [-1.3, 0.44, 9.2, 9.9, 10.4], "RPBE": [-1.37, 0.39, 9.6, 10.3, 10.8], "bonds_at_the_saddle": "C–C 1.66 Å", "log10_prefactor": 13.7}, {"step": "CO* → CO(g)", "times": "6", "rev-vdW-DF2": [2.18, 2.18, -6.5, -2.7, 0.0], "r²SCAN+rVV10": [2.43, 2.43, -9.2, -4.8, -1.8], "optB88-vdW": [2.13, 2.13, -6.0, -2.3, 0.4], "RPBE": [1.8, 1.8, -2.5, 0.7, 2.9], "log10_prefactor": 16.5}, {"step": "CH* → C* + H*", "times": "6", "values": "as above"}, {"step": "2 H* → H2*", "times": "21/2", "rev-vdW-DF2": [0.96, 1.01, 4.0, 6.0, 7.3], "r²SCAN+rVV10": [1.18, 1.19, 2.2, 4.4, 6.0], "optB88-vdW": [0.88, 0.95, 4.7, 6.5, 7.8], "RPBE": [0.77, 0.93, 4.9, 6.7, 7.9], "bonds_at_the_saddle": "H–H 0.76 Å", "log10_prefactor": 14.9}, {"step": "H2* → H2(g)", "times": "21/2", "rev-vdW-DF2": [0.05, 0.05, 11.1, 11.0, 11.0], "r²SCAN+rVV10": [0.06, 0.06, 11.0, 10.9, 10.9], "optB88-vdW": [0.06, 0.06, 11.0, 10.9, 10.9], "RPBE": [-0.02, 0.0, 11.8, 11.6, 11.5], "log10_prefactor": 11.4}, {"step": "Ir* → Ir(s)", "values": "as above"}]}, "by_thermodynamics": {"about": "Each reactant's most favourable overall reaction by itself or with the film, whatever its rate, among the calculated solids and this network's gases, by rev-vdW-DF2's free energy at 300 °C.", "Ir(acac)3": {"reaction": "Ir(acac)3(g) → Ir(s) + 27/4 C(s) + 3 CO2(g) + 21/4 CH4(g)", "electronic energy, and free energy at 200, 300 and 400 °C with each gas at 1 bar, in eV": {"rev-vdW-DF2": [-4.68, -9.81, -10.78, -11.72], "r²SCAN+rVV10": [-4.52, -9.65, -10.61, -11.55], "optB88-vdW": [-4.56, -9.69, -10.65, -11.59], "RPBE": [-5.51, -10.64, -11.61, -12.55]}, "agreement": "The functionals agree on the sign at 300 °C, where they differ by up to 1.00 eV, or 9% of its mean size."}, "CH3CH2OH": {"reaction": "CH3CH2OH(g) → 1/2 CO2(g) + 3/2 CH4(g)", "electronic energy, and free energy at 200, 300 and 400 °C with each gas at 1 bar, in eV": {"rev-vdW-DF2": [-0.68, -1.36, -1.48, -1.6], "r²SCAN+rVV10": [-0.68, -1.36, -1.48, -1.6], "optB88-vdW": [-0.71, -1.4, -1.52, -1.63], "RPBE": [-0.92, -1.61, -1.72, -1.84]}, "agreement": "The functionals agree on the sign at 300 °C, where they differ by up to 0.24 eV, or 15% of its mean size."}}, "decomposition_in_the_gas": {"method": "Single points in Gaussian bases in our DFT code, on PBE0-D3(BJ) structures, for the single steps that a search with the learned potential OrbMol-v2 found likeliest. Saddles have transition-state theory's rates, and bonds that break without one a ceiling, from rejoining at every collision. The rates are for 10 Pa of the vapour in 100 Pa of N2, and are forward ones alone, so less is lost where the products rejoin. Surfaces, chains and routes of several steps aren't counted, and can be far faster. Against 5 measured rates of silanes' and aluminium alkyls' eliminations at high pressure, the rates were off by a mean factor of 18.1 in ωB97M-V, 19.8 in PBE0-D3(BJ) and 86.0 in r²SCAN-D4. As free-energy barriers, in ωB97M-V, 8 differences between them of over 0.2 eV (0.68 on average) were 29% off, and 100% had the right sign. So ωB97M-V missed our pass mark (tenfold, with differences under 50% off and 85% right in sign). No transition metal's rate was checked, nor the slowing at low pressure. These rates aren't in the simulation.", "Ir(acac)3": {"fastest_at_400_°C": "Ir(acac)3 → Ir(acac)2 + acac", "log10 of a ceiling on the calculated channels' forward rate per second at 200, 300 and 400 °C": {"ωB97M-V": [-12.3, -6.2, -2.0], "PBE0-D3(BJ)": [-11.5, -5.6, -1.4], "r²SCAN-D4": [-12.6, -6.5, -2.2], "ωB97M(2)": [-14.3, -7.9, -3.4]}}, "CH3CH2OH": {"fastest_at_400_°C": "CH3CH2OH → C2H4 + H2O", "log10 of the calculated channels' forward rate per second at 200, 300 and 400 °C": {"ωB97M-V": [-16.4, -11.2, -7.5], "PBE0-D3(BJ)": [-16.1, -10.9, -7.2], "r²SCAN-D4": [-14.7, -9.7, -6.2], "ωB97M(2)": [-16.9, -11.6, -7.8], "CCSD(T)": [-17.1, -11.8, -7.9]}}}}, "simulated_growth": {"about": "Simulated every 25 °C. Growth is the metal's atoms a nm² in the last cycle, and counts from 0.15. It's unlimited, as in chemical vapour deposition, if it's over 30 or if a dose of the precursor by itself still deposits over a quarter as much after 200 to 1,900 s of it, on the shared steps, which lack any traps or routes that this cycle's add. That deposit may then still be changing, by tenfold or more. What one reactant deposits otherwise is named at about that share, and etching is a net loss of the metal. Such rates assume an endless supply of gas. Self-limited growth needn't be saturated, since the cycle may clear the residues that stop a reactant by itself. A window is where growth is self-limited, the metal's share of the deposit is within 9 at.% of the film's, the precursor doesn't go on depositing with its residues, and no foreign solid is named. One is named only if it's favoured at the end of every dose (in unlimited growth, of the precursor's), among the elements and the incomplete set of compounds, nearly all binary, that were calculated. The face also has to hold over one atom a nm² of each of its foreign elements, even if only in whole ligands, so a solid may be favoured within a window too. Of several, the one that gains most for each of its atoms is named, though another may be more stable. All four functionals put every checked deposition from a halide, a carbonyl or RuO4 too far uphill, by about half of its enthalpy's mean size, so a lack of growth, or etching, may be false even where they agree.", "doubt": "The precursor's carbon has no sink in the model's main runs, so any that stays shuts the face, and limits the growth by assumption. A lack of deposition by the precursor alone, or a window's upper end, is therefore no sign that it's stable. In the other limit, if its carbon can also become graphite with no barrier, which may be too easy, the precursor alone first goes on depositing at 225 °C in rev-vdW-DF2. Only bare C atoms and chains become graphite, so any other fragments can jam the face, and delay that by over 100 K.", "rev-vdW-DF2": {"outcomes": {"50 to 650 °C": "no growth of Ir, with solid C favoured"}, "°C": [100, 150, 200, 250, 300, 350, 400], "Ir in a cycle": [0, 0, 0, 0, 0, 0, 0], "Ir from the precursor alone, with no sink for its carbon": [0, 0, 0, 0, 0, 0, 0], "Ir from the precursor alone, if its residues can form solids, and its carbon graphite, with no barrier": [0, 0, 0.04, 0.46, 3.3, 21, 100], "C left in broken ligands by its first dose": [14, 13, 11, 7.3, 5.6, 4.8, 4.3], "at_400_°C_where_the_cycles_give_no_growth": {"left_on_each_nm2": {"C*": 3.5, "CH*": 1.1, "C2*": 0.61, "CHC*": 0.18}, "most_limiting_step": "Ir(acac)3* → Ir(CH3C(O)CC(CH3)O)(acac)2* + H*, in the dose and purge of Ir(acac)3. Its barrier on the bare face is 0.50 eV. Made ten times faster both ways, it raises the growth a few cycles later from 7.7e-06 to 6.2e-05, the most of 33 tried that pile up no residue. Over the last 20 of 200 more cycles the mean growth is 6.2e-05 with that haste, and 7.7e-06 without."}}, "r²SCAN+rVV10": {"outcomes": {"50 to 650 °C": "no growth of Ir, with solid C favoured"}, "°C": [100, 150, 200, 250, 300, 350, 400], "Ir in a cycle": [0, 0, 0, 0, 0, 0, 0], "Ir from the precursor alone, with no sink for its carbon": [0, 0, 0, 0, 0, 0, 0], "Ir from the precursor alone, if its residues can form solids, and its carbon graphite, with no barrier": [0, 0, 0.011, 0.15, 1.3, 10, 66], "C left in broken ligands by its first dose": [14, 14, 11, 8.3, 7.1, 7.4, 6.6], "at_400_°C_where_the_cycles_give_no_growth": {"left_on_each_nm2": {"CH*": 3.9, "C*": 1.8, "C2*": 0.64, "CHC*": 0.61}, "most_limiting_step": "C2H2* → C2H2(g), in the dose and purge of CH3CH2OH. Its barrier on the bare face is 3.38 eV. Made ten times faster both ways, it raises the growth a few cycles later from 2.3e-05 to 0.00041, the most of 31 tried that pile up no residue. Over the last 20 of 200 more cycles the mean growth is 0.00041 with that haste, and 2.3e-05 without."}}, "optB88-vdW": {"outcomes": {"50 to 650 °C": "no growth of Ir, with solid C favoured"}, "°C": [100, 150, 200, 250, 300, 350, 400], "Ir in a cycle": [0, 0, 0, 0, 0, 0, 0], "Ir from the precursor alone, with no sink for its carbon": [0, 0, 0, 0, 0, 0, 0], "Ir from the precursor alone, if its residues can form solids, and its carbon graphite, with no barrier": [0, 0, 0.055, 0.58, 4.2, 26, 120], "C left in broken ligands by its first dose": [14, 13, 12, 9.1, 7.1, 5.4, 4.2], "at_400_°C_where_the_cycles_give_no_growth": {"left_on_each_nm2": {"C*": 3.9, "CH*": 0.45, "C2*": 0.33, "CHC*": 0.1}, "most_limiting_step": "Ir(acac)3* → Ir(CH3C(O)CC(CH3)O)(acac)2* + H*, in the dose and purge of Ir(acac)3. Its barrier on the bare face is 0.57 eV. Made ten times faster both ways, it raises the growth a few cycles later from 1.8e-05 to 0.00018, the most of 36 tried that pile up no residue. Over the last 20 of 200 more cycles the mean growth is 0.00018 with that haste, and 1.8e-05 without."}}, "RPBE": {"outcomes": {"50 to 325 °C": "no growth of Ir", "350 to 650 °C": "no growth of Ir, with solid C favoured"}, "°C": [100, 150, 200, 250, 300, 350, 400], "Ir in a cycle": [0, 0, 0, 0, 0, 0, 0], "Ir from the precursor alone, with no sink for its carbon": [0, 0, 0, 0, 0, 0, 0], "Ir from the precursor alone, if its residues can form solids, and its carbon graphite, with no barrier": [0, 0, 0, 0, 0, 0, 0], "C left in broken ligands by its first dose": [0, 0, 0, 0, 0, 0, 0], "at_400_°C_where_the_cycles_give_no_growth": {"left_on_each_nm2": {"C*": 1.4}}}, "rev-vdW-DF2, if every adsorbate crowds every other": {"50 to 650 °C": "no growth of Ir, with solid C favoured"}}, "one_simulated_cycle": {"about": "Cycle 5 of rev-vdW-DF2's simulation at 400 °C, on each nm². Only the largest amounts are given.", "doses": [{"dose": "Ir(acac)3", "gases_given_off_less_taken_up": {"H2(g)": 0.2, "C2H2(g)": 0.055}, "left_after_its_purge": {"C*": 3.7, "C2*": 0.73, "CH*": 0.67, "CHC*": 0.12}}, {"dose": "CH3CH2OH", "gases_given_off_less_taken_up": {"H2(g)": 15, "CH3CH2OH(g)": -14, "CH3CHO(g)": 8.6, "CH2CHOH(g)": 4.0, "CO(g)": 1.1, "C2H2(g)": 0.47}, "left_after_its_purge": {"C*": 3.5, "CH*": 1.1, "C2*": 0.61, "CHC*": 0.18}}]}, "simulated_window_up_to_400_°C": {"rev-vdW-DF2": "none", "r²SCAN+rVV10": "none", "optB88-vdW": "none", "RPBE": "none", "agreement": "No functional has one.", "rev-vdW-DF2, if every adsorbate crowds every other": "none"}}